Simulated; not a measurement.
{"formula": "Ca2InSn", "space_group": "P2_1/m", "property": "orbital make-up of the electronic states", "method": {"name": "r²SCAN, with Löwdin's projections of the states", "program": "our DFT code", "known_error": "In our tests on 61 crystals, our DFT code and VASP agreed within 0.05 eV on a centre and 1 point on a share nine times in ten, but another choice of orbitals often changes a share by 10 to 60% of itself, and typically moves a centre by 0.1 eV, or by 0.3 for an early metal's d and 0.7 for a metal's p."}, "notes": ["Our DFT code projects the states on free atoms' orbitals, made orthogonal by Löwdin's method, and our own script averages over energy, so counts and shares are approximate.", "A shell's centre is the mean energy of the middle 80% of its filled states, over all its element's atoms, and its marks are the means around their 10% and 90% points. Its count includes its share of the bonds, so a formally empty shell has one too.", "Energies are from the Fermi level, and states are counted down to −17 eV. A shell may have gaps between its marks, so its centre is a mean and needn't be a level. Weight in a distant band can pull a mark far out, and the centre too.", "Densities of states are of both spins, and are converged to about 5%, except beside narrow peaks and in dips. Those at the Fermi level are averaged over about 0.1 eV, so beside a steep edge they take in its tail.", "The rest of the states lies in shells that aren't named, such as most elements' outer s, or in no orbital, as between the atoms. Most metals' empty p shells aren't projected on, so their neighbours' counts and shares take in part of that weight.", "The empty d shell of Ca is projected on for the shares, and not for the counts.", "The d shell of Ca is wide enough to take in part of the neighbours' states, so its weight at the Fermi level can be too high.", "These states are calculated without spin–orbit coupling, which would split In 5p and Sn 5p."], "values": {"filled_shells": {"In 5s": {"electrons_per_atom": 1.5, "centre_eV": -5.18, "lower_mark_eV": -8.1, "upper_mark_eV": -1.9}, "In 5p": {"electrons_per_atom": 2.9, "centre_eV": -1.56, "lower_mark_eV": -5.3, "upper_mark_eV": -0.2}, "Sn 5s": {"electrons_per_atom": 1.5, "centre_eV": -7.13, "lower_mark_eV": -8.3, "upper_mark_eV": -3.8}, "Sn 5p": {"electrons_per_atom": 3.7, "centre_eV": -1.81, "lower_mark_eV": -4.5, "upper_mark_eV": -0.7}}, "states_at_the_fermi_level_per_eV_per_atom": 0.37, "mean_states_per_eV_per_atom_in_ranges_from_the_fermi_level": {"−1.5 to 0 eV": 0.66, "−0.3 to 0 eV": 0.57, "0 to 0.3 eV": 0.27, "0 to 1.5 eV": 0.46}, "shares_at_the_fermi_level_percent": {"Ca 3d": 40, "In 5p": 38, "Sn 5p": 17, "In 5s": 1, "the rest": 4}, "states_at_the_fermi_level_per_eV_per_atom_of_its_element": {"Ca 3d": 0.3, "In 5s": 0.014, "In 5p": 0.58, "Sn 5s": 0.007, "Sn 5p": 0.25}}, "structure": {"cell": {"a": 6.269, "b": 4.533, "c": 9.1, "beta": 107.78}, "sites": [["Ca", "2e", 0.201, 0.25, 0.4284], ["Ca", "2e", 0.7116, 0.25, 0.9332], ["In", "2e", 0.6239, 0.25, 0.29], ["Sn", "2e", 0.1375, 0.25, 0.7887]], "relaxed_in": "r²SCAN", "starting_structure": "a calculated one from the Alexandria database"}, "ground_state": {"method": "r²SCAN", "program": "our DFT code", "energy_above_hull_meV_per_atom": 18, "magnetic_order": "none"}, "notes_on_the_results": {"notes": ["Within 1.5 eV of the Fermi level the density of states, per eV and atom and averaged over about 0.1 eV, is highest (0.93) at −1.15 eV. It stays above half of that from −2.18 to −0.68 eV, which reaches beyond those 1.5 eV. Within 1.5 eV of the Fermi level it is lowest (0.23) at +0.30 eV."]}, "run_times": {"this_property": ["Our DFT code, r²SCAN single point with density of states, 2 runs (8 atoms, 192 k-points, 1,320-point k-mesh for the density of states): 28 to 31 s each on 16 vCPUs (AMD EPYC).", "Of these, the runs added for the analysis of the shells (methods run: r²SCAN) used 7.5 vCPU-minutes.", "Of these, the runs added for the analysis of the Fermi level (methods run: r²SCAN) used 8.3 vCPU-minutes.", "A calculation may also rest on runs that weren't added for it."]}}